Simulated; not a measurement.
{"title": "Electromigration barriers: the Si adatom on LaSi2(112)", "crystal": {"formula": "LaSi2", "structure": "ThSi2 type", "space group": "I4_1/amd (141)", "r²SCAN conventional cell's edges in Å, and its angles": [4.376, 4.376, 13.696, 90.0, 90.0, 90.0]}, "face": "An ideal cut, bare and relaxed, with no search for a reconstruction or segregation. It has Si outermost. Of this plane's 3 ideal cuts it's the lowest in r²SCAN, at the exact composition. Of the 5 densest lattice planes that were compared, this has the lowest r²SCAN surface energy, as the mean of a cut's two sides. Those cuts are all between whole layers. A face with only part of its top layer wasn't among them, and can be lower.", "method": "Plane-wave PAW DFT, in a periodic slab of 96 atoms, 9.4 Å thick, with its lowest layers held, about 15 Å of vacuum and a dipole correction, at the perfect crystal's lattice at 0 K, with no spin–orbit coupling or zero-point energy. The learned potential PET-MAD proposed the starting structures, and gives none of the values. Structures and vibrations are r²SCAN's, without spin, with 0.25 eV of Gaussian smearing and k-points about 0.22 Å⁻¹ apart. Energies are single points on an interpolated mesh that is twice as fine, extrapolated from 0.15 eV of smearing to none, each with a search for lower electronic and magnetic states at 0.42 Å⁻¹. PBEsol and RPBE take those structures, scaled to their own volumes of the crystal. The smooth cutoff's middle is 360 eV in r²SCAN and 360 eV in the others. The vibrations of the saddle of hop 1 were run separately, in 7 minutes on an H100, and aren't among its listed runs.", "lab_check": "This method missed its lab check. The main method differed from 11 measured barriers of a metal's own adatom, on faces of Al, Cu, Ir, Rh and W, by 22% on average (9 too high), and gave no value for 1 more. Our limit for passing is 20%. Vacancies, formation energies and compounds' faces are unchecked.", "our_tests": "In r²SCAN, on pure metals, larger slabs moved 47 defects' easiest barriers on average by 5% of their mean size (0.29 eV at most, and 8 by over 10%), their formation energies by 10% (0.22 eV, and 22), and 39 activation energies by 4% (0.28 eV, and 7). Denser k-points moved barriers and activation energies by under 1% on average, and δD's prefactor by up to twofold. Compounds' faces weren't tested so. A search can miss a lower form or route. ", "about": "As this defect travels it carries 1 Si atom with it. A migration barrier is the highest saddle of the lowest route found on which the defect advances without end, over the lowest form that has the same atoms, which needn't lie on that route. How much it carries depends on its number too, so the activation energy adds its formation energy, with atoms taken from or given to the bulk. That is an effective energy at 300 °C, with the chemical potentials that the bulk's single defects set at the exact composition. δD is its number per area in equilibrium, with its vibrations' entropy, times its diffusion coefficient and an atom's volume, on a terrace with no steps or thermal expansion. Neither δD nor the activation energy is given where it forms for under 0.15 eV in this slab, since a face with so cheap a defect wouldn't stay as it was cut. Rates are from classical harmonic transition-state theory, with the forms in equilibrium with each other, and are poor for barriers under about 0.15 eV. All methods use r²SCAN's vibrations of all the free atoms, in which any mode under 0.6 THz counts as that, but for a saddle's unstable one. Diffusion is that of a walk on the listed hops. A hop with no prefactor of its own takes that of r²SCAN's limiting one, and a form with no vibrations of its own takes the entropy of r²SCAN's lowest. The walk's count of parallel paths can be threefold off. The temperatures stand for a working chip, an accelerated test and the hottest step in making its wiring, at zero pressure. The current's force isn't calculated here. Lengths are in Å, volumes in Å³, charges in e and moments in μB. Bader charges are rough, and are left out where the program found their basins unstable.", "search": {"about": "The potential tried the extra atom's hops, alone and in exchange with a neighbour. The defect could have at most two further misplaced atoms or empty sites, within about 5 Å, and no deeper than 1.6 Å. It sought no saddle over 7 eV. r²SCAN screened the likely hops by single points, and refined the lowest routes by climbing-image elastic bands.", "on the potential": {"forms": 10, "elastic bands": 267}, "in r²SCAN": {"single points": 33, "relaxations": 3, "elastic bands": 7}}, "effective formation energy of its lowest form, eV": {"PBEsol": -0.05, "RPBE": 0.04}, "supercell": [[12.3783, -7.5146, 0.0], [12.3783, 7.5146, 0.0], [0.0, 0.0, 24.0]], "top layers of the clean face, in r²SCAN": {"Si": {"mean Bader charge": -0.7}, "La": {"mean Bader charge": 1.48}}, "forms, with energies over each method's lowest": [{"form": 1, "energy, eV": {"r²SCAN": 0.0, "PBEsol": 0.0, "RPBE": 0.0}, "in r²SCAN": {"parts": [{"part": "Si adatom", "height over the top": 1.16, "straight beneath": "Si, 2.4 down", "neighbours": {"Si": "1 at 2.39, 2 at 2.49"}, "Bader charge": -0.27}], "structure": {"elements, in order": "Si32La16Si33La16", "positions": [[15.4729, -4.7554, 6.5], [13.9256, -0.9981, 6.5], [13.9256, -6.3849, 7.4616], [15.4729, -2.6276, 7.4616], [12.3783, -6.0298, 9.32], [17.0202, -2.2725, 9.32], [17.0202, -0.1446, 10.2816], [12.3783, -3.9019, 10.2816], [9.2837, 2.7592, 6.5], [20.1147, -0.9981, 6.5], [7.7364, 1.1297, 7.4616], [9.2837, 4.887, 7.4616], [6.1891, 1.4848, 9.32], [10.831, 5.2421, 9.32], [23.2093, -0.1446, 10.2816], [6.1891, 3.6127, 10.2816], [15.4729, 2.7592, 6.5], [13.9256, 6.5165, 6.5], [13.9256, 1.1297, 7.4616], [15.4729, 4.887, 7.4616], [12.3783, 1.4848, 9.32], [4.6419, -2.2725, 9.32], [4.6419, -0.1446, 10.2816], [12.3783, 3.6127, 10.2816], [9.2837, -4.7554, 6.5], [7.7364, -0.9981, 6.5], [20.1147, 1.1297, 7.4616], [9.2837, -2.6276, 7.4616], [18.5674, 1.4848, 9.32], [10.831, -2.2725, 9.32], [10.831, -0.1446, 10.2816], [18.5674, 3.6127, 10.2816], [12.3783, -3.6915, 6.9808], [4.6419, 0.0658, 6.9808], [15.4729, -4.9659, 9.8008], [13.9256, -1.2086, 9.8008], [18.5674, -3.6915, 6.9808], [10.831, 0.0658, 6.9808], [9.2837, 2.5487, 9.8008], [20.1147, -1.2086, 9.8008], [12.3783, 3.8231, 6.9808], [17.0202, 0.0658, 6.9808], [15.4729, 2.5487, 9.8008], [13.9256, 6.306, 9.8008], [6.1891, -3.6915, 6.9808], [23.2093, 0.0658, 6.9808], [9.2837, -4.9659, 9.8008], [7.7364, -1.2086, 9.8008], [3.0688, 0.1685, 12.1799], [13.9189, -3.5372, 12.1553], [13.8595, -1.4176, 13.1438], [15.4771, -5.1813, 13.064], [12.414, -1.0472, 15.0823], [4.7637, 2.7826, 14.693], [16.9662, -2.6956, 15.9043], [12.3836, -6.3845, 15.9133], [9.2622, 0.1923, 12.1764], [7.7811, 3.9634, 12.1637], [20.0415, -1.419, 13.1441], [9.3587, 2.3357, 13.1305], [18.576, -1.0393, 15.112], [10.8076, 2.7202, 15.0745], [10.8026, 4.8918, 15.905], [6.2485, 1.221, 15.9362], [15.4369, 0.2089, 12.1707], [13.9512, 3.9549, 12.1734], [13.8464, 6.0906, 13.1288], [15.5506, 2.3456, 13.1305], [12.4192, 6.4827, 15.0711], [16.9792, 2.7331, 15.1022], [4.5747, -2.593, 15.9113], [12.4172, 1.1257, 15.9175], [21.6417, 0.1987, 12.1674], [7.764, -3.5499, 12.1775], [7.6538, -1.4133, 13.1576], [9.3471, -5.1713, 13.1146], [6.2236, -1.0198, 15.1378], [10.7914, -4.7888, 15.0567], [10.8095, -2.6342, 15.925], [18.5963, 1.1423, 15.941], [4.5279, 2.6124, 17.0652], [12.3562, -6.2304, 12.6045], [17.0317, -2.4511, 12.5806], [3.1036, 0.1401, 15.3822], [13.9562, -3.7246, 15.3988], [6.221, 1.2622, 12.5627], [10.8522, 5.0426, 12.6021], [9.2803, 0.0677, 15.3727], [7.7553, 3.8382, 15.3815], [12.3716, 1.2829, 12.6086], [4.6597, -2.4688, 12.6189], [15.4686, 0.0733, 15.3547], [13.9379, 3.8276, 15.366], [18.5515, 1.2853, 12.616], [10.8277, -2.4659, 12.6097], [21.6489, 0.0686, 15.3613], [7.7485, -3.6864, 15.3678]]}}}, {"form": 2, "energy, eV": {"r²SCAN": 0.77, "PBEsol": 0.97, "RPBE": 0.75}, "in r²SCAN": {"parts": [{"part": "Si adatom", "height over the top": 1.59, "straight beneath": "no atom", "neighbours": {"Si": "1 at 2.24", "La": "1 at 2.99, 1 at 3.03"}}]}}], "hops, with energies likewise": [{"hop": 1, "from form": 2, "to form": 1, "moves": ["Si goes 3.17 Å"], "saddle, eV": {"r²SCAN": 1.25, "PBEsol": 1.38, "RPBE": 1.17}, "r²SCAN Vineyard prefactor from form 1, THz": 9.1}, {"hop": 2, "from form": 1, "to form": 1, "moves": ["Si goes 2.62 Å, from off the sites to Si's site", "Si goes 2.59 Å, from Si's site to off the sites"], "saddle, eV": {"r²SCAN": 1.31, "PBEsol": 1.41, "RPBE": 1.2}, "r²SCAN Vineyard prefactor from form 1, THz": 18.0}, {"hop": 3, "from form": 1, "to form": 2, "moves": ["Si goes 3.36 Å"], "saddle, eV": {"r²SCAN": 1.31, "PBEsol": 1.41, "RPBE": 1.2}, "r²SCAN Vineyard prefactor from form 1, THz": 6.2}, {"hop": 4, "from form": 1, "to form": 2, "moves": ["Si goes 3.17 Å"], "saddle, eV": {"r²SCAN": 1.44, "PBEsol": 1.38, "RPBE": 1.3}, "r²SCAN Vineyard prefactor from form 1, THz": 6.0}], "directions": {"along [-110]": {"the hops in one period of r²SCAN's route, each in some orientation and sense": [4, 3], "limiting hop": {"r²SCAN": 4, "PBEsol": 2, "RPBE": 4}, "migration barrier, eV": {"r²SCAN": 1.44, "PBEsol": 1.41, "RPBE": 1.3, "spread": "0.14 eV, or 10% of their mean size"}, "rates": {"r²SCAN unstable mode, i THz": 3.9, "r²SCAN Vineyard prefactor from form 1, in the fixed cell, THz": 6.0, "prefactor in a method with another limiting hop or lowest form, from r²SCAN's vibrations of those, as used, THz": {"PBEsol": 18.0}, "log10 of the passages over one such saddle each way, per second, over the number of defects in the lowest form": {"100 °C": {"r²SCAN": -6.7, "PBEsol": -5.8, "RPBE": -4.8, "spread": 1.9}, "300 °C": {"r²SCAN": 0.1, "PBEsol": 0.9, "RPBE": 1.3, "spread": 1.2}, "400 °C": {"r²SCAN": 2.0, "PBEsol": 2.7, "RPBE": 3.0, "spread": 1.0}}}, "log10 of the defect's own diffusion coefficient at 300 °C, in cm²/s": {"r²SCAN": -14.3, "PBEsol": -14.0, "RPBE": -13.1}, "limiting saddle, in r²SCAN": {"moving atoms": [{"element": "Si", "off the straight line": 0.14, "neighbours": {"Si": "1 at 2.63, 1 at 3.00", "La": "1 at 2.89, 1 at 2.91"}, "Bader charge": -0.41}], "structure": {"elements, in order": "Si32La16Si33La16", "positions": [[15.4729, -4.7554, 6.5], [13.9256, -0.9981, 6.5], [13.9256, -6.3849, 7.4616], [15.4729, -2.6276, 7.4616], [12.3783, -6.0298, 9.32], [17.0202, -2.2725, 9.32], [17.0202, -0.1446, 10.2816], [12.3783, -3.9019, 10.2816], [9.2837, 2.7592, 6.5], [20.1147, -0.9981, 6.5], [7.7364, 1.1297, 7.4616], [9.2837, 4.887, 7.4616], [6.1891, 1.4848, 9.32], [10.831, 5.2421, 9.32], [23.2093, -0.1446, 10.2816], [6.1891, 3.6127, 10.2816], [15.4729, 2.7592, 6.5], [13.9256, 6.5165, 6.5], [13.9256, 1.1297, 7.4616], [15.4729, 4.887, 7.4616], [12.3783, 1.4848, 9.32], [4.6419, -2.2725, 9.32], [4.6419, -0.1446, 10.2816], [12.3783, 3.6127, 10.2816], [9.2837, -4.7554, 6.5], [7.7364, -0.9981, 6.5], [20.1147, 1.1297, 7.4616], [9.2837, -2.6276, 7.4616], [18.5674, 1.4848, 9.32], [10.831, -2.2725, 9.32], [10.831, -0.1446, 10.2816], [18.5674, 3.6127, 10.2816], [12.3783, -3.6915, 6.9808], [4.6419, 0.0658, 6.9808], [15.4729, -4.9659, 9.8008], [13.9256, -1.2086, 9.8008], [18.5674, -3.6915, 6.9808], [10.831, 0.0658, 6.9808], [9.2837, 2.5487, 9.8008], [20.1147, -1.2086, 9.8008], [12.3783, 3.8231, 6.9808], [17.0202, 0.0658, 6.9808], [15.4729, 2.5487, 9.8008], [13.9256, 6.306, 9.8008], [6.1891, -3.6915, 6.9808], [23.2093, 0.0658, 6.9808], [9.2837, -4.9659, 9.8008], [7.7364, -1.2086, 9.8008], [3.0614, 0.1965, 12.1448], [13.9501, -3.5439, 12.1501], [13.8497, -1.3938, 13.1026], [15.5424, -5.1833, 13.1199], [12.3786, -0.9798, 15.0454], [4.4863, 2.662, 15.2226], [16.9932, -2.6329, 15.9661], [12.6021, -6.3466, 15.9999], [9.2497, 0.2069, 12.1702], [7.753, 3.9483, 12.1986], [20.0538, -1.4115, 13.119], [9.3634, 2.3463, 13.1336], [18.61, -1.0645, 15.0573], [10.7971, 2.7431, 15.1015], [10.8179, 4.9226, 15.9015], [6.247, 1.1221, 15.8889], [15.4455, 0.201, 12.1665], [13.9524, 3.9423, 12.1706], [13.8457, 6.0837, 13.0871], [15.5598, 2.3342, 13.1258], [12.4674, 6.5209, 15.0947], [17.0129, 2.6687, 15.0782], [4.6997, -2.7114, 15.9451], [12.4244, 1.1683, 15.901], [21.6452, 0.2066, 12.1733], [7.767, -3.57, 12.1814], [7.6693, -1.4196, 13.1133], [9.3966, -5.174, 13.1469], [6.2682, -1.0693, 15.0843], [10.876, -4.8175, 15.123], [10.7874, -2.6092, 15.8636], [18.6338, 1.0961, 15.9043], [2.8291, 2.0709, 17.1729], [12.3882, -6.2294, 12.6188], [17.0239, -2.4778, 12.6193], [3.1928, -0.0972, 15.3019], [13.8905, -3.5956, 15.3462], [6.1626, 1.2811, 12.6201], [10.847, 5.0564, 12.6114], [9.2764, 0.0728, 15.3668], [7.7426, 3.8198, 15.3907], [12.3568, 1.2963, 12.5995], [4.6573, -2.4768, 12.6134], [15.4643, 0.0505, 15.3645], [13.9596, 3.8156, 15.3653], [18.5631, 1.2708, 12.6025], [10.8338, -2.4651, 12.5935], [21.6658, 0.0687, 15.3657], [7.7844, -3.7193, 15.3759]]}}}, "across [-110]": {"the hops in one period of r²SCAN's route, each in some orientation and sense": [2, 2], "limiting hop": {"r²SCAN": 2, "PBEsol": 4, "RPBE": 2}, "migration barrier, eV": {"r²SCAN": 1.31, "PBEsol": 1.38, "RPBE": 1.2, "spread": "0.18 eV, or 14% of their mean size"}, "rates": {"r²SCAN unstable mode, i THz": 3.0, "r²SCAN Vineyard prefactor from form 1, in the fixed cell, THz": 18.0, "prefactor in a method with another limiting hop or lowest form, from r²SCAN's vibrations of those, as used, THz": {"PBEsol": 6.0}, "log10 of the passages over one such saddle each way, per second, over the number of defects in the lowest form": {"100 °C": {"r²SCAN": -4.4, "PBEsol": -5.9, "RPBE": -2.9, "spread": 3.0}, "300 °C": {"r²SCAN": 1.8, "PBEsol": 0.6, "RPBE": 2.7, "spread": 2.1}, "400 °C": {"r²SCAN": 3.5, "PBEsol": 2.4, "RPBE": 4.3, "spread": 1.9}}}, "log10 of the defect's own diffusion coefficient at 300 °C, in cm²/s": {"r²SCAN": -13.0, "PBEsol": -13.8, "RPBE": -12.0}, "limiting saddle, in r²SCAN": {"moving atoms": [{"element": "Si", "off the straight line": 0.4, "neighbours": {"Si": "1 at 2.32, 1 at 2.34", "La": "1 at 3.08"}, "Bader charge": -0.4}, {"element": "Si", "off the straight line": 0.48, "neighbours": {"Si": "1 at 2.34, 1 at 2.37", "La": "1 at 3.22"}, "Bader charge": -0.31}], "structure": {"elements, in order": "Si32La16Si33La16", "positions": [[15.4729, -4.7554, 6.5], [13.9256, -0.9981, 6.5], [13.9256, -6.3849, 7.4616], [15.4729, -2.6276, 7.4616], [12.3783, -6.0298, 9.32], [17.0202, -2.2725, 9.32], [17.0202, -0.1446, 10.2816], [12.3783, -3.9019, 10.2816], [9.2837, 2.7592, 6.5], [20.1147, -0.9981, 6.5], [7.7364, 1.1297, 7.4616], [9.2837, 4.887, 7.4616], [6.1891, 1.4848, 9.32], [10.831, 5.2421, 9.32], [23.2093, -0.1446, 10.2816], [6.1891, 3.6127, 10.2816], [15.4729, 2.7592, 6.5], [13.9256, 6.5165, 6.5], [13.9256, 1.1297, 7.4616], [15.4729, 4.887, 7.4616], [12.3783, 1.4848, 9.32], [4.6419, -2.2725, 9.32], [4.6419, -0.1446, 10.2816], [12.3783, 3.6127, 10.2816], [9.2837, -4.7554, 6.5], [7.7364, -0.9981, 6.5], [20.1147, 1.1297, 7.4616], [9.2837, -2.6276, 7.4616], [18.5674, 1.4848, 9.32], [10.831, -2.2725, 9.32], [10.831, -0.1446, 10.2816], [18.5674, 3.6127, 10.2816], [12.3783, -3.6915, 6.9808], [4.6419, 0.0658, 6.9808], [15.4729, -4.9659, 9.8008], [13.9256, -1.2086, 9.8008], [18.5674, -3.6915, 6.9808], [10.831, 0.0658, 6.9808], [9.2837, 2.5487, 9.8008], [20.1147, -1.2086, 9.8008], [12.3783, 3.8231, 6.9808], [17.0202, 0.0658, 6.9808], [15.4729, 2.5487, 9.8008], [13.9256, 6.306, 9.8008], [6.1891, -3.6915, 6.9808], [23.2093, 0.0658, 6.9808], [9.2837, -4.9659, 9.8008], [7.7364, -1.2086, 9.8008], [3.0555, 0.1716, 12.1779], [13.933, -3.5436, 12.1567], [13.8987, -1.4288, 13.1845], [15.4826, -5.1906, 13.0928], [12.402, -1.0234, 15.0937], [4.7449, 2.7635, 14.7502], [17.6783, -1.7713, 16.9613], [12.3713, -6.392, 15.9121], [9.2603, 0.2121, 12.1674], [7.775, 3.9664, 12.1656], [20.0572, -1.4204, 13.1401], [9.3336, 2.3409, 13.1418], [18.4945, -0.9201, 14.9096], [10.7566, 2.733, 15.0938], [10.7802, 4.9041, 15.9195], [6.139, 1.1356, 15.9018], [15.436, 0.2084, 12.1664], [13.9461, 3.9418, 12.1757], [13.8524, 6.0837, 13.1337], [15.548, 2.3302, 13.1516], [12.4007, 6.4779, 15.0668], [16.9958, 2.7307, 15.1027], [4.6072, -2.5969, 15.8948], [12.3931, 1.1461, 15.9202], [21.6365, 0.1963, 12.1724], [7.7726, -3.5519, 12.1666], [7.6636, -1.4129, 13.1096], [9.3573, -5.1662, 13.105], [6.2349, -1.0356, 15.0647], [10.7954, -4.7772, 15.044], [10.7866, -2.6165, 15.9109], [18.6792, 1.2164, 15.8507], [4.2308, 3.6674, 16.8238], [12.3629, -6.2287, 12.5995], [17.0327, -2.4634, 12.5657], [3.1098, 0.1268, 15.3806], [13.8705, -3.7285, 15.4114], [6.1964, 1.2856, 12.5864], [10.8453, 5.0382, 12.608], [9.2461, 0.0801, 15.3609], [7.6193, 3.8693, 15.4359], [12.3653, 1.2797, 12.6189], [4.651, -2.472, 12.6065], [15.5183, 0.0659, 15.4272], [13.9317, 3.8319, 15.3731], [18.5509, 1.3022, 12.5783], [10.8417, -2.4557, 12.6008], [21.6503, 0.0969, 15.3655], [7.7716, -3.6504, 15.3533]]}}}}, "for reference, copper's adatom on (111), calculated alike": {"migration barrier, eV": {"r²SCAN": 0.05, "PBEsol": 0.05, "RPBE": 0.05}, "activation energy, with its formation, eV": {"r²SCAN": 0.94, "PBEsol": 0.99, "RPBE": 0.75}}, "doubts": ["Some of these results are doubtful; see the notes after them."], "notes_on_the_results": {"doubts": ["In r²SCAN the Si adatom on (112) forms for under 0.15 eV, so in equilibrium this face wouldn't stay as it was cut."]}, "run_times": ["r²SCAN relaxation of the crystal, and its stresses in each functional, in the DFT code (6 atoms): 198 s on 16 vCPUs (AMD EPYC).", "r²SCAN relaxation of the clean face in the DFT code (24 atoms): 14 s on 16 vCPUs (AMD EPYC).", "r²SCAN relaxation (96 atoms): 48 s on 16 vCPUs (Intel Xeon 6975P-C).", "r²SCAN single point, with a search for lower electronic states, in the DFT code (96 atoms): 274 s on 16 vCPUs (Intel Xeon).", "PBEsol single point, with a search for lower electronic states, in the DFT code (96 atoms): 344 s on 16 vCPUs (Intel Xeon).", "RPBE single point, with a search for lower electronic states, in the DFT code (96 atoms): 178 s on 16 vCPUs (Intel Xeon 6975P-C).", "r²SCAN vibrations in the DFT code (96 atoms): 1,863 s on 16 vCPUs (Intel Xeon).", "search for forms and paths on a learned potential (97 atoms): 2,803 s on 16 vCPUs (AMD EPYC).", "r²SCAN single points on proposed structures in the DFT code, 6 runs (97 atoms): 13 to 18 s each on one H100.", "r²SCAN relaxation, 3 runs (97 atoms): 11 to 12 s each on one H100.", "r²SCAN climbing-image elastic band in the DFT code, 6 runs (97 atoms): 25 to 39 s each on one H100.", "r²SCAN climbing-image elastic band in the DFT code (97 atoms): 1,101 s on 16 vCPUs (Intel Xeon).", "r²SCAN single point, with a search for lower electronic states, in the DFT code, 6 runs (97 atoms): 16 to 21 s each on one H100.", "PBEsol single point, with a search for lower electronic states, in the DFT code, 6 runs (97 atoms): 13 to 21 s each on one H100.", "RPBE single point, with a search for lower electronic states, in the DFT code, 6 runs (97 atoms): 13 to 22 s each on one H100.", "r²SCAN vibrations, for some of the atoms, in the DFT code, 16 runs (97 atoms): 96 to 118 s each on one H100."]}